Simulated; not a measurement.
{"formula": "Ti2S", "space_group": "Pnma", "property": "optical response and colour of a metal", "method": {"name": "r²SCAN", "program": "dft", "known_error": "In our tests on 21 metals, its reflectance near 633 nm missed the measured one by 4 percentage points in the median, but by 19 to 28 in copper, TiN and AuAl₂, and in an earlier test by 38 in VN."}, "notes": ["The spectrum is that of independent particles, without local fields or spin–orbit coupling. The free electrons' damping isn't calculated, but taken as 0.1 eV. The transitions between bands are smeared by 0.1 eV, and their lifetimes, which would smooth peaks and dips, are left out.", "A reflectance is a flat surface's at normal incidence, and the colour is that of its mirror reflection in daylight. They and ε are means over polarisations. The film is free-standing and has that mean ε, and the sunlight is AM1.5G. The sphere is far smaller than the wavelength, and a value for a range is a mean over photon energy.", "The lowest plasmon is taken as the first energy at which ε₁ rises through zero with an ε₂ under 2, or under 5 if that zero is sharp. The strongest peak of energy loss can lie far higher. Over 8 eV ε₁ often grazes zero, so the plasmon can be many eV wide, and another zero could have counted. Its energy hasn't been tested against measurement."], "values": {"unscreened_plasma_energy_of_free_electrons_eV": 2.76, "least_unscreened_plasma_energy_over_polarisations_eV": 2.48, "polarisation_of_plasmon_and_onset": "along c", "lowest_plasmon_eV": 20.94, "interband_onset_eV": null, "reflectance_percent": {"450 nm": 54, "550 nm": 56, "633 nm": 58, "650 nm": 59}, "permittivity_at_633_nm": {"ε1": -2.3, "ε2": 24}, "interband_ε2": {"0.5 eV": 65, "0.75 eV": 58, "1 eV": 42, "1.25 eV": 37, "1.5 eV": 32, "2 eV": 23, "3 eV": 16, "5 eV": 7.8}, "plasmonic_quality_−ε1/ε2_at_633_nm": 0.1, "colour_CIELAB": {"L*": 80, "a*": 1, "b*": 2, "C*": 2}, "sunlight_absorbed_by_an_opaque_piece_percent": 40, "daylight_through_a_10_nm_film_percent": 21, "width_of_hyperbolic_range_eV": 0.0, "absorption_of_a_small_sphere_in_water_um2_per_um3": {"400 to 700 nm": 14, "700 to 1350 nm": 4.2}, "mean_interband_ε2_from_800_to_2500_nm": 46}, "structure": {"cell": {"a": 6.461, "b": 3.314, "c": 8.015}, "sites": [["Ti", "4c", 0.0205, 0.25, 0.1694], ["Ti", "4c", 0.1489, 0.25, 0.5595], ["S", "4c", 0.273, 0.25, 0.8493]], "relaxed_in": "r²SCAN", "starting_structure": "a calculated one from the Alexandria database"}, "ground_state": {"method": "r²SCAN", "program": "dft", "energy_above_hull_meV_per_atom": 50, "magnetic_order": "none"}, "notes_on_the_results": {"notes": ["The free electrons' plasma energy is 2.76 eV (2.8 along a, 2.5 along b and 3.0 along c). The plasmon is given for light polarised along c, where the crystal conducts best. That polarisation's ε₁ first rises through zero at 0.53 eV, but with an ε₂ of 62 that is too damped to count as a plasmon. The lowest zero that is sharp, or has little loss, is the plasmon at 20.94 eV. By axis, the lowest plasmons are: 5.53 eV (a zero at 0.46 eV is too damped) along a, none under 8 eV (a zero at 0.56 eV is too damped) along b and none under 8 eV (a zero at 0.53 eV is too damped) along c.", "For light polarised along c, the ε₂ of the transitions between bands is already over 1 at 0.3 eV, the lowest energy that is looked at, so no onset is given. A clear window, in which it stays under 1 just above the plasmon, is looked for only where the plasmon lies under 5 eV.", "At 633 nm, depending on the polarisation, it reflects 57% along a, 61% along b and 57% along c, a contrast of 4 points.", "The absorption of a small sphere of it in water has no strong, clear peak between 0.5 and 5 eV, but rises to 59 μm² per μm³ by 5 eV. The sphere's plasmon needs ε₁ near −3.5 and a small ε₂.", "From 0.73 eV to 1.53 eV, ε₁ is negative for one polarisation and positive for another, and that is the widest of several such stretches. But to count as hyperbolic it has to be larger in size than ε₂ in both, and no such range is 0.05 eV wide. Within that stretch it comes nearest at 0.88 eV, where ε is −7.5 + 55i along a, 8.5 + 45i along b and 0.28 + 50i along c.", "The remaining notes are on the crystal's structure and ground state.", "The crystal lies 50 meV per atom above another structure of this formula, a measured one (COD 2310457) in space group Pnnm."]}, "run_times": {"this_property": ["r²SCAN single point with independent-particle optics (12 atoms, 360 k-points, 180-point k-mesh for the optics, 156 bands, k·p interpolation between the k-points): 1.9 min on 4 vCPUs (AMD EPYC)."]}}